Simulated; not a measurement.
{"series": "The ions of ZrFₙ(NH2), in the gas", "what_changes": "the number of F ligands, n", "about": "These values are gathered from the members' own records, and the series may have further members that aren't given here. A pair of members is compared in the methods that have both. The methods disagree on it if two put it in opposite orders, each by more than any stated margin, and it's otherwise too close to tell if one is within that margin. Signs are counted likewise. A percentage is null where the mean size is within the margin. Agreement between methods doesn't show that they're right.", "quantities": [{"quantity": "the vertical ionisation energy, in eV", "methods_and_checks": ["Single points in PySCF, in a triple-zeta basis with diffuse functions (quadruple zeta for CCSD(T)), on ωB97X-D3(BJ) structures, with a shared spin–orbit shift and, unless the value is vertical, zero-point energy. A member may never have been made. The check that follows covers only the members that are marked as within it. On 24 measured vertical ionisation energies of transition metals' compounds (d⁰ and d¹⁰ halides and oxides, metallocenes and two carbonyls), ωB97M-V is off by a mean of 0.22 eV (2.3%), which passes the limit of 5% that was set beforehand, as do its trends."], "members": [{"member": "Zr(NH2)", "note": "The methods disagree on the spin of Zr(NH2): the quartet is lower in PBE0-D3(BJ) and r²SCAN-D4, by up to 0.06 eV. The relaxed Zr(NH2) is taken as the doublet in every method. In the reference determinant of B2GP-PLYP-D3(BJ), Zr(NH2) is a mixture of spins (⟨S²⟩ is 0.93, against 0.75 for a pure doublet), which makes B2GP-PLYP-D3(BJ) less sure.", "ωB97M-V": 6.08, "PBE0-D3(BJ)": 5.91, "r²SCAN-D4": 5.89, "B2GP-PLYP-D3(BJ)": 6.02, "CCSD(T)": 6.24}, {"member": "ZrF(NH2)", "note": "The singlet of ZrF(NH2) lies too close to its triplet to be sure of its spin.", "ωB97M-V": 6.56, "PBE0-D3(BJ)": 6.72, "r²SCAN-D4": 6.75, "B2GP-PLYP-D3(BJ)": 6.67, "CCSD(T)": 6.73}, {"member": "ZrF2(NH2)", "ωB97M-V": 7.21, "PBE0-D3(BJ)": 7.27, "r²SCAN-D4": 7.22, "B2GP-PLYP-D3(BJ)": 7.22, "CCSD(T)": 7.24}, {"member": "ZrF3(NH2)", "ωB97M-V": 10.58, "PBE0-D3(BJ)": 10.46, "r²SCAN-D4": 10.33, "B2GP-PLYP-D3(BJ)": 10.55, "CCSD(T)": 10.63}], "agreement": {"margin": 0.05, "all methods": {"on_each_member's_sign": {"agree": 4, "disagree": 0}, "on_each_pair's_order": {"agree": 6, "disagree": 0}}, "PBE0-D3(BJ) against ωB97M-V": {"on_each_member's_sign": {"agree": 4, "disagree": 0}, "on_each_pair's_order": {"agree": 6, "disagree": 0}, "mean_difference": -0.0175, "mean_absolute_difference_as_percent_of_the_mean_size": 1.7, "mean_absolute_difference_in_changes_between_members_as_percent_of_their_mean_size": 8.3}, "r²SCAN-D4 against ωB97M-V": {"on_each_member's_sign": {"agree": 4, "disagree": 0}, "on_each_pair's_order": {"agree": 6, "disagree": 0}, "mean_difference": -0.06, "mean_absolute_difference_as_percent_of_the_mean_size": 2.1, "mean_absolute_difference_in_changes_between_members_as_percent_of_their_mean_size": 10.7}, "B2GP-PLYP-D3(BJ) against ωB97M-V": {"on_each_member's_sign": {"agree": 4, "disagree": 0}, "on_each_pair's_order": {"agree": 6, "disagree": 0}, "mean_difference": 0.0075, "mean_absolute_difference_as_percent_of_the_mean_size": 0.7, "mean_absolute_difference_in_changes_between_members_as_percent_of_their_mean_size": 3.9}, "CCSD(T) against ωB97M-V": {"on_each_member's_sign": {"agree": 4, "disagree": 0}, "on_each_pair's_order": {"agree": 6, "disagree": 0}, "mean_difference": 0.103, "mean_absolute_difference_as_percent_of_the_mean_size": 1.3, "mean_absolute_difference_in_changes_between_members_as_percent_of_their_mean_size": 3.7}}}, {"quantity": "the adiabatic ionisation energy, in eV", "methods_and_checks": ["Single points in PySCF, in a triple-zeta basis with diffuse functions (quadruple zeta for CCSD(T)), on ωB97X-D3(BJ) structures, with a shared spin–orbit shift and, unless the value is vertical, zero-point energy. A member may never have been made. Each ion has the lowest form that any start reached. Other isomers weren't searched for, and may lie lower. The check that follows covers only the members that are marked as within it. On 23 measured adiabatic ionisation energies of transition metals' compounds (small oxides, carbonyls, Cp compounds and three monofluorides), ωB97M-V is off by a mean of 0.22 eV (2.9%), which passes the limit of 5% that was set beforehand, as do its trends."], "members": [{"member": "Zr(NH2)", "note": "The methods disagree on the spin of Zr(NH2): the quartet is lower in PBE0-D3(BJ) and r²SCAN-D4, by up to 0.06 eV. The relaxed Zr(NH2) is taken as the doublet in every method. In the reference determinant of B2GP-PLYP-D3(BJ), Zr(NH2) is a mixture of spins (⟨S²⟩ is 0.93, against 0.75 for a pure doublet), which makes B2GP-PLYP-D3(BJ) less sure.", "ωB97M-V": 6.07, "PBE0-D3(BJ)": 5.89, "r²SCAN-D4": 5.88, "B2GP-PLYP-D3(BJ)": 6.01, "CCSD(T)": 6.23}, {"member": "ZrF(NH2)", "note": "The singlet of ZrF(NH2) lies too close to its triplet to be sure of its spin.", "ωB97M-V": 6.41, "PBE0-D3(BJ)": 6.49, "r²SCAN-D4": 6.46, "B2GP-PLYP-D3(BJ)": 6.48, "CCSD(T)": 6.5}, {"member": "ZrF2(NH2)", "ωB97M-V": 7.04, "PBE0-D3(BJ)": 7.07, "r²SCAN-D4": 7.05, "B2GP-PLYP-D3(BJ)": 7.08, "CCSD(T)": 7.1}, {"member": "ZrF3(NH2)", "ωB97M-V": 9.81, "PBE0-D3(BJ)": 9.72, "r²SCAN-D4": 9.64, "B2GP-PLYP-D3(BJ)": 9.79, "CCSD(T)": 9.84}], "agreement": {"margin": 0.05, "all methods": {"on_each_member's_sign": {"agree": 4, "disagree": 0}, "on_each_pair's_order": {"agree": 6, "disagree": 0}}, "PBE0-D3(BJ) against ωB97M-V": {"on_each_member's_sign": {"agree": 4, "disagree": 0}, "on_each_pair's_order": {"agree": 6, "disagree": 0}, "mean_difference": -0.04, "mean_absolute_difference_as_percent_of_the_mean_size": 1.3, "mean_absolute_difference_in_changes_between_members_as_percent_of_their_mean_size": 7.6}, "r²SCAN-D4 against ωB97M-V": {"on_each_member's_sign": {"agree": 4, "disagree": 0}, "on_each_pair's_order": {"agree": 6, "disagree": 0}, "mean_difference": -0.075, "mean_absolute_difference_as_percent_of_the_mean_size": 1.4, "mean_absolute_difference_in_changes_between_members_as_percent_of_their_mean_size": 7.6}, "B2GP-PLYP-D3(BJ) against ωB97M-V": {"on_each_member's_sign": {"agree": 4, "disagree": 0}, "on_each_pair's_order": {"agree": 6, "disagree": 0}, "mean_difference": 0.0075, "mean_absolute_difference_as_percent_of_the_mean_size": 0.6, "mean_absolute_difference_in_changes_between_members_as_percent_of_their_mean_size": 3.8}, "CCSD(T) against ωB97M-V": {"on_each_member's_sign": {"agree": 4, "disagree": 0}, "on_each_pair's_order": {"agree": 6, "disagree": 0}, "mean_difference": 0.085, "mean_absolute_difference_as_percent_of_the_mean_size": 1.2, "mean_absolute_difference_in_changes_between_members_as_percent_of_their_mean_size": 3.5}}}, {"quantity": "the adiabatic electron affinity, in eV", "methods_and_checks": ["Single points in PySCF, in a triple-zeta basis with diffuse functions (quadruple zeta for CCSD(T)), on ωB97X-D3(BJ) structures, with a shared spin–orbit shift and, unless the value is vertical, zero-point energy. A member may never have been made. Each ion has the lowest form that any start reached. Other isomers weren't searched for, and may lie lower. The check that follows covers only the members that are marked as within it. On 36 measured adiabatic electron affinities of transition metals' compounds (mostly oxides and carbonyls, with only two halides), ωB97M-V is off by a mean of 0.20 eV (9.8%), which passes the limit of 12% that was set beforehand, as do its trends."], "members": [{"member": "Zr(NH2)", "note": "The methods disagree on the spin of Zr(NH2): the quartet is lower in PBE0-D3(BJ) and r²SCAN-D4, by up to 0.06 eV. The relaxed Zr(NH2) is taken as the doublet in every method. In the reference determinant of B2GP-PLYP-D3(BJ), Zr(NH2) is a mixture of spins (⟨S²⟩ is 0.93, against 0.75 for a pure doublet), which makes B2GP-PLYP-D3(BJ) less sure. Its own record has more doubts.", "ωB97M-V": 0.43, "PBE0-D3(BJ)": 0.58, "r²SCAN-D4": 0.58, "B2GP-PLYP-D3(BJ)": 0.4, "CCSD(T)": 0.45}, {"member": "ZrF(NH2)", "note": "The singlet of ZrF(NH2) lies too close to its triplet to be sure of its spin.", "ωB97M-V": 0.83, "PBE0-D3(BJ)": 0.65, "r²SCAN-D4": 0.57, "B2GP-PLYP-D3(BJ)": 0.78, "CCSD(T)": 0.94}, {"member": "ZrF2(NH2)", "ωB97M-V": 0.61, "PBE0-D3(BJ)": 0.51, "r²SCAN-D4": 0.45, "B2GP-PLYP-D3(BJ)": 0.65, "CCSD(T)": 0.75}, {"member": "ZrF3(NH2)", "ωB97M-V": 0.22, "PBE0-D3(BJ)": 0.2, "r²SCAN-D4": 0.24, "B2GP-PLYP-D3(BJ)": 0.22, "CCSD(T)": 0.26}], "agreement": {"margin": 0.05, "all methods": {"on_each_member's_sign": {"agree": 4, "disagree": 0}, "on_each_pair's_order": {"agree": 4, "disagree": 1, "too_close_to_tell": 1}}, "PBE0-D3(BJ) against ωB97M-V": {"on_each_member's_sign": {"agree": 4, "disagree": 0}, "on_each_pair's_order": {"agree": 5, "disagree": 1}, "mean_difference": -0.0375, "mean_absolute_difference_as_percent_of_the_mean_size": 21.5, "mean_absolute_difference_in_changes_between_members_as_percent_of_their_mean_size": 53.2}, "r²SCAN-D4 against ωB97M-V": {"on_each_member's_sign": {"agree": 4, "disagree": 0}, "on_each_pair's_order": {"agree": 4, "disagree": 1, "too_close_to_tell": 1}, "mean_difference": -0.0625, "mean_absolute_difference_as_percent_of_the_mean_size": 28.2, "mean_absolute_difference_in_changes_between_members_as_percent_of_their_mean_size": 70.1}, "B2GP-PLYP-D3(BJ) against ωB97M-V": {"on_each_member's_sign": {"agree": 4, "disagree": 0}, "on_each_pair's_order": {"agree": 6, "disagree": 0}, "mean_difference": -0.01, "mean_absolute_difference_as_percent_of_the_mean_size": 5.7, "mean_absolute_difference_in_changes_between_members_as_percent_of_their_mean_size": 14.9}, "CCSD(T) against ωB97M-V": {"on_each_member's_sign": {"agree": 4, "disagree": 0}, "on_each_pair's_order": {"agree": 6, "disagree": 0}, "mean_difference": 0.0775, "mean_absolute_difference_as_percent_of_the_mean_size": 14.8, "mean_absolute_difference_in_changes_between_members_as_percent_of_their_mean_size": 21.4}}}, {"quantity": "the peak of the total cross section for ionisation by electrons, in Å²", "methods_and_checks": ["The binary-encounter-Bethe (BEB) model, on PySCF's Hartree–Fock orbitals with its threshold moved to DFT's ionisation energy, or on G₀W₀'s levels from ωB97X-D3(BJ). Both have core potentials beyond Ne. On 1 measured peak cross section of a transition metal's compound, BEB on Hartree–Fock's levels is off by 0.30 Å² (2.0%), but that is too few to judge."], "members": [{"member": "Zr(NH2)", "note": "The methods disagree on the spin of Zr(NH2): the quartet is lower in PBE0-D3(BJ) and r²SCAN-D4, by up to 0.06 eV. The relaxed Zr(NH2) is taken as the doublet in every method. In the reference determinant of B2GP-PLYP-D3(BJ), Zr(NH2) is a mixture of spins (⟨S²⟩ is 0.93, against 0.75 for a pure doublet), which makes B2GP-PLYP-D3(BJ) less sure.", "BEB on Hartree–Fock's levels": 9.0, "BEB on G₀W₀'s levels": 10.4}, {"member": "ZrF(NH2)", "note": "The singlet of ZrF(NH2) lies too close to its triplet to be sure of its spin.", "BEB on Hartree–Fock's levels": 8.42, "BEB on G₀W₀'s levels": 9.81}, {"member": "ZrF2(NH2)", "BEB on Hartree–Fock's levels": 8.39, "BEB on G₀W₀'s levels": 9.83}, {"member": "ZrF3(NH2)", "BEB on Hartree–Fock's levels": 8.49, "BEB on G₀W₀'s levels": 10.1}], "agreement": {"BEB on G₀W₀'s levels against BEB on Hartree–Fock's levels": {"on_each_member's_sign": {"agree": 4, "disagree": 0}, "on_each_pair's_order": {"agree": 5, "disagree": 1}, "mean_difference": 1.46, "mean_absolute_difference_as_percent_of_the_mean_size": 17.0, "mean_absolute_difference_in_changes_between_members_as_percent_of_their_mean_size": 36.8}}}, {"quantity": "the mean static electronic polarisability, in Å³", "methods_and_checks": ["ωB97M-V without its VV10 term, in PySCF, with all electrons in x2c-TZVPPall and diffuse functions. The polarisability is the electronic part alone, from the dipole in small static fields. The check that follows covers only the members that are marked as within it. On 16 measured polarisabilities (of hydrides, halides, three metallocenes and OsO4), ωB97M-V is off by a mean of 0.31 Å³ (3.6%), which passes the limit of 6% that was set beforehand, as do its trends."], "members": [{"member": "Zr(NH2)", "note": "The methods disagree on the spin of Zr(NH2): the quartet is lower in PBE0-D3(BJ) and r²SCAN-D4, by up to 0.06 eV. The relaxed Zr(NH2) is taken as the doublet in every method. In the reference determinant of B2GP-PLYP-D3(BJ), Zr(NH2) is a mixture of spins (⟨S²⟩ is 0.93, against 0.75 for a pure doublet), which makes B2GP-PLYP-D3(BJ) less sure.", "ωB97M-V": 18.6}, {"member": "ZrF(NH2)", "note": "The singlet of ZrF(NH2) lies too close to its triplet to be sure of its spin.", "ωB97M-V": 13.3}, {"member": "ZrF2(NH2)", "ωB97M-V": 8.65}, {"member": "ZrF3(NH2)", "ωB97M-V": 6.86}]}]}